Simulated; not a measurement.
{"material": "amorphous Ti₆₃Hf₂₇Mg₁₀ oxide", "family": "amorphous high-κ oxides", "design": {"base": "Ti", "second": "Mg", "second_percent": 10, "third": "Hf", "third_percent": 27, "fourth": null, "fourth_percent": 0, "nitrogen": 0}, "nominal_atomic_percent": {"Hf": 9.31, "Mg": 3.45, "O": 65.52, "Ti": 21.72}, "method": "One cell of this glass, which learned potentials quenched from the melt and DFT then relaxed. One cell's values scatter about the glass's. Springs kept the hot anions from pairing. So fast a quench leaves more disorder than a real glass has, and the composition may really crystallise or unmix. VASP then calculated the cells in r²SCAN+rVV10 at one k-point, without spin. A cell counts as relaxed if no force is over 0.15 eV/Å. A learned potential proposes how the ions follow a strain or a field, and directions in which it slides are pinned. That can leave one cell's modulus a fifth too high. The moduli are Voigt's averages, an upper bound. Neighbours are counted within 1.32 times the cation's usual distance to its three nearest anions, and their means are over the cations. The mean bond length averages each kind of bond's median. The formation energy is from the elements' crystals and molecules, whose runs had their own cutoff and k-meshes, with no correction. The electrons' responses are plain r²SCAN's. The spectrum is of independent electrons on a finer mesh, with the empty bands raised by HSE06's shift. Tauc's line is fitted where α is 30,000 to 200,000 per cm, and no gap is given where it ends well below the cells' lowest transitions. The index is at 633 nm, from ε∞ in a finite field, with that spectrum's dispersion.", "check_against_measurements": {"summary": "Against measurements on dense films and bulk glasses of oxides and oxynitrides, this method's mean error, and its root-mean-square error in a change, were: density 1% low and 5% (45 cases); Young's modulus 18% low and 21% (29 cases); index 1% high and 3% (34 cases); dielectric constant κ 3% low and 37% (76 cases); Tauc gap 13% low and 23% (31 cases, and 1 with no value). Over amorphous materials of all sorts, they were 1% high and 2% for 50 bond lengths, and 1% high and 13% for 53 coordination numbers. No formation energy or thermal conductivity was compared.", "properties": {"density": {"bar": "met", "least_change_taken_as_resolved": "12%"}, "Young's modulus": {"bar": "missed, with an error in a change of 21% (23% among films), against a bar of 11% and 64% for predicting no change", "least_change_taken_as_resolved": "26%"}, "refractive index": {"bar": "missed, with an error in a change of 4.1% among films, against a bar of 3.5% and 19% for predicting no change", "least_change_taken_as_resolved": "7%"}, "dielectric constant κ": {"bar": "missed, with an error in a change of 37% (45% among films), against a bar of 15% and 90% for predicting no change", "least_change_taken_as_resolved": "57%"}, "Tauc gap": {"bar": "missed, with an error in a change of 23%, against a bar of 9% and 39% for predicting no change", "least_change_taken_as_resolved": "26%"}, "mean bond length": {"bar": "missed, with an error in a change of 2.7% among films, against a bar of 2% and 22% for predicting no change", "least_change_taken_as_resolved": "4%"}, "mean coordination number": {"bar": "missed, with an error in a change of 13% (15% among films), against a bar of 10% and 69% for predicting no change", "least_change_taken_as_resolved": "17%"}}}, "atoms_in_the_cell": {"Hf": 9, "Mg": 4, "O": 64, "Ti": 21}, "density_g_per_cm3": 5.493, "youngs_modulus_gpa": 122.287, "mean_coordination": 5.853, "mean_bond_length_angstrom": 2.012, "formation_energy_ev_per_atom": -3.401, "static_dielectric_constant": 23.738, "refractive_index": 2.27, "tauc_gap_ev": 4.074, "bulk_modulus_gpa": 131.554, "shear_modulus_gpa": 45.457, "electronic_dielectric_constant": 4.895, "hse06_gap_between_levels_at_gamma_ev": 3.984, "failures": [], "structure_from_the_learned_potential": {"cubic_cell_side_angstrom": 10.42, "positions_angstrom": {"Hf": [[4.228, 8.055, 2.968], [1.32, 2.613, 5.244], [1.49, 3.108, 1.679], [8.692, 0.94, 0.749], [4.457, 2.076, 7.329], [1.216, 2.293, 8.718], [4.192, 2.138, 0.092], [8.081, 8.737, 3.369], [2.342, 7.237, 10.007]], "Mg": [[3.419, 0.151, 5.056], [6.519, 5.988, 3.182], [0.897, 7.953, 4.829], [4.211, 3.382, 4.067]], "O": [[10.054, 1.11, 9.516], [4.413, 6.007, 2.447], [9.098, 9.91, 2.034], [8.986, 7.258, 9.163], [2.232, 3.328, 3.563], [6.586, 5.548, 1.208], [2.215, 9.051, 6.126], [8.009, 9.449, 7.045], [2.174, 1.523, 0.432], [0.775, 3.71, 10.159], [0.012, 6.553, 3.699], [6.746, 5.816, 9.192], [2.286, 0.699, 7.923], [8.329, 4.916, 3.338], [6.612, 0.379, 1.156], [6.926, 7.309, 7.145], [7.933, 7.133, 4.633], [4.653, 6.26, 7.212], [3.185, 8.23, 1.225], [1.682, 3.593, 7.117], [2.254, 6.081, 6.007], [5.102, 0.312, 6.391], [8.089, 3.043, 5.067], [4.392, 10.122, 3.299], [10.273, 9.373, 7.707], [4.637, 2.258, 2.161], [10.386, 4.359, 5.449], [10.31, 1.704, 1.863], [5.592, 1.966, 4.425], [10.172, 1.976, 7.15], [8.886, 5.237, 0.335], [7.752, 1.504, 6.937], [9.837, 4.539, 8.029], [1.524, 9.974, 2.319], [1.55, 9.142, 9.884], [1.282, 6.119, 8.629], [7.875, 3.246, 8.751], [7.053, 9.973, 4.691], [4.251, 0.034, 0.361], [3.202, 4.0, 0.934], [5.438, 1.286, 9.011], [8.611, 7.314, 1.794], [8.065, 2.879, 1.127], [10.049, 6.886, 6.353], [5.647, 3.592, 6.985], [0.825, 6.344, 0.754], [3.347, 2.221, 5.646], [10.348, 4.155, 2.334], [5.499, 4.994, 4.672], [7.838, 0.069, 9.433], [4.181, 6.363, 9.951], [6.396, 8.15, 10.304], [2.816, 7.696, 4.254], [7.94, 5.054, 6.399], [4.987, 8.182, 5.41], [3.3, 2.806, 8.825], [10.056, 1.998, 4.2], [1.561, 0.677, 4.62], [5.549, 3.651, 10.405], [5.494, 9.049, 8.255], [2.986, 8.006, 8.153], [7.669, 1.515, 3.164], [9.901, 9.29, 4.339], [6.241, 7.997, 2.844]], "Ti": [[9.032, 5.729, 4.929], [5.981, 10.096, 9.817], [7.353, 4.028, 10.273], [8.872, 3.006, 3.132], [2.458, 10.003, 0.825], [6.028, 5.231, 6.342], [9.946, 5.964, 2.089], [8.628, 3.295, 6.993], [7.654, 6.892, 0.22], [8.808, 7.793, 7.456], [10.348, 5.259, 9.616], [5.665, 0.932, 2.729], [0.197, 0.288, 3.375], [3.391, 7.492, 6.195], [7.164, 1.46, 5.079], [5.597, 7.122, 8.63], [4.661, 5.184, 0.867], [1.702, 9.437, 7.871], [0.919, 5.258, 6.876], [6.168, 9.212, 6.388], [9.023, 0.452, 7.965]]}}, "structure_relaxed_by_dft": {"cubic_cell_side_angstrom": 10.411, "positions_angstrom": {"Hf": [[4.222, 8.03, 2.966], [1.304, 2.597, 5.253], [1.505, 3.079, 1.681], [8.677, 0.948, 0.746], [4.458, 2.049, 7.315], [1.222, 2.281, 8.712], [4.199, 2.129, 0.089], [8.07, 8.73, 3.36], [2.348, 7.232, 9.998]], "Mg": [[3.389, 0.144, 5.056], [6.524, 5.979, 3.176], [0.884, 7.941, 4.838], [4.207, 3.347, 4.075]], "O": [[10.035, 1.124, 9.51], [4.415, 5.999, 2.447], [9.073, 9.912, 2.031], [8.938, 7.314, 9.158], [2.219, 3.296, 3.564], [6.589, 5.536, 1.209], [2.19, 9.017, 6.12], [7.995, 9.453, 7.021], [2.17, 1.513, 0.414], [0.812, 3.698, 10.156], [0.014, 6.547, 3.704], [6.739, 5.822, 9.193], [2.279, 0.694, 7.887], [8.347, 4.938, 3.301], [6.594, 0.407, 1.158], [6.912, 7.311, 7.134], [7.924, 7.126, 4.638], [4.649, 6.242, 7.212], [3.183, 8.229, 1.222], [1.691, 3.587, 7.118], [2.262, 6.055, 6.006], [5.005, 0.25, 6.395], [8.101, 3.104, 5.037], [4.371, 10.103, 3.302], [10.255, 9.37, 7.707], [4.617, 2.234, 2.181], [10.38, 4.356, 5.449], [10.292, 1.713, 1.871], [5.602, 1.945, 4.461], [10.154, 1.977, 7.149], [8.89, 5.257, 0.312], [7.745, 1.5, 6.898], [9.847, 4.521, 8.039], [1.524, 9.987, 2.329], [1.542, 9.129, 9.875], [1.264, 6.14, 8.615], [7.861, 3.257, 8.734], [7.033, 9.987, 4.669], [4.238, 0.024, 0.339], [3.214, 3.98, 0.937], [5.439, 1.28, 8.993], [8.606, 7.318, 1.794], [8.093, 2.903, 1.114], [10.043, 6.874, 6.344], [5.655, 3.581, 6.969], [0.843, 6.329, 0.755], [3.336, 2.217, 5.641], [10.365, 4.161, 2.316], [5.51, 4.977, 4.659], [7.822, 0.07, 9.426], [4.178, 6.35, 9.941], [6.372, 8.156, 10.329], [2.801, 7.68, 4.253], [7.939, 5.07, 6.419], [4.988, 8.147, 5.397], [3.308, 2.79, 8.811], [10.03, 1.984, 4.207], [1.537, 0.66, 4.649], [5.558, 3.632, 0.005], [5.517, 9.037, 8.256], [2.999, 8.002, 8.147], [7.679, 1.54, 3.128], [9.879, 9.267, 4.339], [6.234, 7.982, 2.852]], "Ti": [[9.021, 5.722, 4.938], [5.968, 10.085, 9.815], [7.349, 4.048, 10.271], [8.891, 3.033, 3.092], [2.446, 9.991, 0.824], [6.019, 5.222, 6.338], [9.936, 5.971, 2.095], [8.618, 3.314, 7.005], [7.65, 6.913, 0.208], [8.787, 7.798, 7.437], [10.381, 5.235, 9.631], [5.657, 0.917, 2.758], [0.183, 0.289, 3.385], [3.385, 7.471, 6.18], [7.228, 1.503, 5.033], [5.583, 7.128, 8.613], [4.663, 5.172, 0.868], [1.696, 9.42, 7.863], [0.926, 5.244, 6.88], [6.153, 9.214, 6.353], [9.006, 0.455, 7.955]]}}, "run_times": ["melt and quench on the learned potential PET-MAD-S 1.6 (with VASP's single points, to correct its pressure), 6 runs (98 to 102 atoms): 6,220 to 6,700 s each on 4 vCPUs (AMD EPYC).", "r²SCAN+rVV10 relaxation in VASP, 6 runs (98 to 102 atoms): 488 to 1,213 s each on 16 vCPUs (AMD EPYC, Intel Xeon).", "r²SCAN response to a field in VASP, 4 runs (98 to 102 atoms): 767 to 2,042 s each on 16 vCPUs (AMD EPYC, Intel Xeon).", "r²SCAN+rVV10 force constants in VASP, 4 runs (98 to 102 atoms): 371 to 873 s each on 16 vCPUs (AMD EPYC).", "r²SCAN+rVV10 elastic constants in VASP, 6 runs (98 to 102 atoms): 841 to 1,990 s each on 16 vCPUs (AMD EPYC, Intel Xeon).", "HSE06 levels in VASP, 4 runs (98 to 102 atoms): 160 to 330 s each on 16 vCPUs (AMD EPYC, Intel Xeon).", "r²SCAN optical spectrum in VASP, 4 runs (98 to 102 atoms): 451 to 709 s each on 16 vCPUs (AMD EPYC, Intel Xeon)."]}